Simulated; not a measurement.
{"formula": "K3Na(SeO4)2", "space_group": "P-3m1", "property": "large polarons", "method": {"name": "r²SCAN, by Fröhlich's model and Feynman's solution of it, from the band masses, the Born charges and the vibrations at Γ", "program": "dft", "known_error": "In our tests on six simple semiconductors and halides, the electrons' coupling lay within 20% of the value that follows from measurements in five (listed by Devreese, arXiv:cond-mat/0004497) and was half of it in CuCl (whose measured phonon we took from memory), and holes, edges of d or f bands and compounds of Pb, Bi or Po weren't tested."}, "notes": ["Spin–orbit coupling is left out. Where an edge is made of the levels of Se, other than s levels, it can change that carrier's mass severalfold, and the other values change with the mass.", "Masses are in electron masses, at the polar phonons' energy from each band edge, and α is the Fröhlich coupling. The model leaves out short-range forces, which can trap a carrier whatever its α.", "Here k is in the reciprocal vectors of the cell that is given.", "The remaining notes are on the crystal's structure and ground state.", "A measured crystal that otherwise matches it is reported with a distortion to a lower symmetry, which the calculated one lacks.", "The gap in r²SCAN is typically 20 to 30% too narrow, by our tests."], "structure": {"cell": {"a": 5.84, "c": 7.478}, "sites": [["K", "1a", 0, 0, 0], ["K", "2d", "1/3", "2/3", 0.3373], ["Na", "1b", 0, 0, 0.5], ["Se", "2d", "1/3", "2/3", 0.778], ["O", "2d", "1/3", "2/3", 0.9956], ["O", "6i", 0.181, 0.819, 0.698]], "relaxed_in": "r²SCAN", "starting_structure": "a calculated one from the Materials Project"}, "values": {"electron_frohlich_coupling": 5.44, "electron_polaron_binding_meV": 165, "electron_polaron_mass_m_e": 2.8, "hole_frohlich_coupling": null, "hole_polaron_binding_meV": null, "hole_polaron_mass_m_e": null, "mean_longitudinal_polar_phonon_meV": 28}, "ground_state": {"method": "r²SCAN", "program": "dft", "energy_above_hull_meV_per_atom": 0, "magnetic_order": "none"}, "notes_on_the_results": {"notes": ["ε∞ is 2.43 and ε₀ is too large to be sure of, and 1/ε∞ − 1/ε₀, as a mean over directions, is 0.298. The longitudinal polar modes that screen most lie between 6 and 112 meV. One mean stands for them only roughly.", "Electrons, at Γ: the conductivity mass is 0.57, and α uses ⟨√m⟩² = 0.56. Summed over the polar modes, α is 5.44, and with a mean phonon of 28 meV the length √(ħ/2mω) is 15.6 Å. The polaron is bound by 165 meV, and its mass is 2.8.", "Holes, at Γ: the conductivity mass is 6.6, and α uses ⟨√m⟩² = 14. Summed over the polar modes, α is 26.34, and with a mean phonon of 28 meV the length √(ħ/2mω) is 3.1 Å. The polaron is bound by 2160 meV, and its mass is 62000. By direction and band, the masses run from about 4.8 to 91 or more, so one mass stands for them only roughly. The polaron's binding and mass are unsure, since so strongly coupled a carrier may well trap itself and hop, which a large polaron's model doesn't describe. The conductivity mass and the polaron's mass are unsure, since they depend on how the band is interpolated and averaged between the calculated directions. None of these numbers for the holes counts as a value, since in some directions their band turns back short of the energy at which its mass is fitted, so that the fitted masses jump from one direction to the next, and since in r²SCAN another valley at a point near k = (0.27, 0, 0.16), or a flat stretch of the band, lies within 0.05 eV of their edge, and the model leaves that out.", "Each band within 0.12 eV of an edge is calculated out to 0.4 Å⁻¹ from it, and interpolated smoothly between the calculated directions. The conductivity mass is from the carriers' mean squared speed in those bands, by Boltzmann's weights. Their kT is set to two fifths of the phonons' energy, so that a parabolic band's current would be carried at that energy.", "For the coupling and the range of masses, a band is taken as a parabola in each direction, which understates α and the polaron's mass where it flattens further out. Where it doesn't reach the phonons' energy, the parabola is fitted where it comes nearest to that, and is rough. In the coupling, a split-off band counts by its Boltzmann factor at 300 K, or is left out if it's over 0.04 eV away and flat in some direction. A polaron's mass is the conductivity mass times the factor that Feynman's whole solution gives for the ellipsoid that best fits its band."]}, "run_times": {"this_property": ["r²SCAN DFPT Γ-point phonons, permittivity and Born charges with their ground state (14 atoms, 48 k-points, further k-points of its own for the field's response): 23 s on 16 vCPUs (AMD EPYC).", "r²SCAN single point with band energies, 3 runs (14 atoms, 48 k-points): from 7 s (bands at 12 k-points) to 11 s (bands at 56 k-points) on 4 vCPUs (AMD EPYC), summing to 27 s.", "Together these used 7.9 vCPU-minutes."]}}